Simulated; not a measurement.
{"formula": "Lu3Al5O12", "space_group": "Ia-3d", "property": "point defect", "of": {"defect": "Al vacancy", "site": ["Al", "24d", 0.375, 0, 0.25]}, "method": {"name": "r²SCAN supercell at one k-point, searched from several starting structures in PBEsol, corrected for its size, and set against HSE06's band edges", "program": "VASP 6.6.1, with our DFT code for the band edges and the permittivity, and pydefect 0.10.1 for the correction", "known_error": "This sort of defect wasn't checked systematically, but donors' levels deeper than 0.1 eV were 0.4 eV from measured ones on average, and anion vacancies' 0.6 eV; formation energies were 0.5 eV off for Schottky and Frenkel pairs, nearly all in halides, and a like calculation of neutral oxygen vacancies was 0.8 eV off."}, "notes": ["Only the nearest neighbours are listed, so longer bonds may be left out.", "The remaining notes are on the crystal's structure and ground state.", "The gap in r²SCAN is typically 20 to 30% too narrow, by our tests."], "caution": "Some of these results are doubtful; see the notes after them.", "values": {"stable_charges": null, "transition_levels": null, "formation_energy_with_fermi_level_at_valence_band_top_eV": null, "formation_energy_with_fermi_level_in_mid_gap_eV": null}, "structure": {"cell": {"a": 11.898}, "sites": [["Lu", "24c", 0.125, 0, 0.25], ["Al", "16a", 0, 0, 0], ["Al", "24d", 0.375, 0, 0.25], ["O", "96h", 0.0298, 0.0522, 0.6495]], "relaxed_in": "r²SCAN", "starting_structure": "a calculated one from the Materials Project"}, "ground_state": {"method": "r²SCAN", "program": "our DFT code", "energy_above_hull_meV_per_atom": 0, "magnetic_order": "none"}, "notes_on_the_results": {"notes": ["Charges from +3 to −3 were calculated, in a supercell of 80 atoms whose images lie 10.3 Å apart. There, at one mean-value k-point, away from Γ, VASP relaxed 44 defect structures with PBEsol, and then, with r²SCAN, the best at each charge that the defect held. A relaxation stops, often at its first step in the second functional, once it is predicted to gain under 4 meV more in the first or 8 meV in the second, and that gain is counted. One that runs out of steps may have up to 50 meV left. The size correction (after Kumagai and Oba) uses a static permittivity of 11.7. Of two sites it is on the one that is lowest at a charge of −3, by 0.67 eV in PBEsol. Its other charges were started only there, and on another site its levels may differ.", "The band edges are HSE06's, by our DFT code, 6.6 eV apart. Aligned by the mean electrostatic potential, HSE06's valence-band top lies 1.00 eV below r²SCAN's, and its conduction-band bottom 0.35 eV above r²SCAN's, whose gap is 5.29 eV with the supercell's settings. Unless it is said below, a deep level stays put while those edges move, so its depth changes by that edge's shift.", "The defect's levels aren't settled, since at a charge of −1 a run didn't finish or didn't settle.", "The study goes on without counting those runs of the defect, so none of the numbers below is settled. r²SCAN also puts Lu's 4f levels so high that they would take a hole that belongs elsewhere. As the Fermi level rises through the gap, the defect's charge goes from +3 to +2, then +1, then −2, then −3. (+3/+2) lies 0.90 eV above the valence-band top and 5.73 eV below the conduction-band bottom. (+2/+1) lies 1.47 eV above the valence-band top and 5.16 eV below the conduction-band bottom. (+1/−2) isn't settled: at a charge of −1, a state that holds its hole may be missing. The charge of +1 may not be stable at all, since the state at a charge of −1 may lie lower. (−2/−3) lies 2.97 eV above the valence-band top and 3.67 eV below the conduction-band bottom: its hole traps itself on a single O (one with 1 Al and 2 Lu neighbours). That comes from the closed shell's own orbital, counted from the band edge, which avoids the self-interaction that spreads such a carrier. This level moves with that edge, so HSE06's shift is no part of its depth.", "At a charge of −3, its 4 nearest O (at first 1.76 Å away) move about 0.2 Å outwards. At a charge of +1, one O atom nearby moves 1.7 Å, into the empty site, and then has 2 O at 1.47 Å. At a charge of +2, with one unpaired electron and 77% of the atoms' spin on two O, one O atom nearby moves 1.7 Å, into the empty site, and then has 2 O at 1.44 Å. At a charge of +3, one O atom nearby moves 1.5 Å, into the empty site, and then has 2 O at 1.44 Å, while one other O atom moves 1.5 Å towards the site, and 4 atoms have between them formed 3 O–O bonds of 1.44 Å. At a charge of −2 the defect has the trapped hole. 75% of its orbital is on one O, with 7% on another O nearby. The first O's bond to Al, of 1.82 Å, lengthens by 0.06 Å, and its 2 bonds to Lu, of 2.12 Å, lengthen by between 0.15 and 0.21 Å.", "Formation energy, not settled: 2.75 eV with the Fermi level in mid-gap (0.96 eV at the valence-band top and −7.20 eV at the conduction-band bottom), under the conditions of growth that favour the defect most, with a chemical potential, counted from the element at 0 K, of −6.78 eV for Al, in equilibrium with O₂ gas at 1000 K and 1 bar and solid Lu₂O₃ from the Materials Project. Under the conditions that favour it least, it costs 6.75 eV more. Where the energy is below zero, the defect would form until it had moved the Fermi level.", "At a charge of −2 the defect can capture an electron from the conduction-band bottom, which frees 3.67 eV. Its luminescence isn't settled, since its levels aren't, so these numbers are only for information. The atoms then move, by 3.0 amu^½ Å in mass-weighted distance, and give 1.28 eV to phonons, so the emission peaks at 2.39 eV. Of that relaxation, 0.40 eV is the correction for the cell's size, mostly for the ions' polarisation beyond it. The motion and its forces are only those within the cell. By the forces that set off that motion, the phonons' mean energy is 58 meV, and so the Huang–Rhys factor is 22. That makes the band 0.64 eV wide at half its height in the cold, and 0.71 eV at 300 K. The two states' parabolas cross 1.1 eV up, which is the classical barrier to capture without light. Any error in HSE06's gap passes into these energies.", "At a charge of −1 at least one starting structure didn't settle, or rearranged the whole cell, and is left out. At a charge of −1 or above, the vacancy's holes can bond the anions around it in many ways. So further starting structures brought those anions together, or moved one towards the empty site. The most promising new structures, if any, were also relaxed in r²SCAN, and count where it finds them clearly lower. A still lower one isn't ruled out.", "These further numbers aren't settled. A state at a charge of −1 isn't counted, since this method can't put a further, loosely held hole on the same footing as the trapped first one. If it is counted, then by r²SCAN's own states, at +3, +2, +1, 0, −1, −2 and −3, without the trapped one, (+1/−1) lies 2.18 eV above the valence-band top, and (−1/−2) lies 2.35 eV above the valence-band top."]}, "run_times": {"this_property": ["Our DFT code, r²SCAN single point (80 atoms, 3×3×3 k-mesh): 28 s on 4 vCPUs (Intel Xeon 6975P-C).", "Our DFT code, HSE06 single point (80 atoms, 2×2×2 k-mesh): 4.0 min on 16 vCPUs (Intel Xeon).", "Our DFT code, r²SCAN single point with band energies (80 atoms, 3×3×3 k-mesh, bands at 4 k-points): 29 s on 4 vCPUs (AMD EPYC).", "Our DFT code, r²SCAN DFPT Γ-point phonons, permittivity and Born charges with their ground state (80 atoms, 3×3×3 k-mesh, further k-points of its own for the field's response): 3.8 min on 16 vCPUs (AMD EPYC).", "pydefect, finite-size charge corrections, 53 runs: 2 to 4 s each on 4 vCPUs, summing to 2.0 min.", "Its runs, timed or not, include those on the perfect crystal, and any on an element, but not those behind its hull of competing phases."]}}